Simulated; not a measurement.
{"title": "Ge₂H₅* → GeH₂* + GeH₃*, at the two atoms of one dimer (Si–Ge₂H₅ and Si–H) on Si₀.₅Ge₀.₅(001)-2×1, strained to the lattice of Si (−2.0%)", "sort": "decomposition of an adsorbed fragment", "process": "epitaxy on Si₀.₅Ge₀.₅ from the vapour, or its doping, pretreatment or contamination", "equation": "Ge₂H₅* → GeH₂* + GeH₃*", "surface": "Si₀.₅Ge₀.₅(001)-2×1, strained to the lattice of Si (−2.0%): rows of dimers, eight to a cell. It is clean but for the reacting site. The site is the two atoms of one dimer (Si and Si), of which the first bears Ge₂H₅ and the second H. In the equation, * marks a group on the surface.", "series": [{"series": "decomposition of an adsorbed fragment, as the reaction changes (crystal: Si₀.₅Ge₀.₅; face: (001)-2×1; cover of the other sites: none; site: the two atoms of one dimer; other atom's group: H; strain: that of growth on Si)", "what_changes": "the reaction", "here": "Ge₂H₅* → GeH₂* + GeH₃*, at the two atoms of one dimer (Si–Ge₂H₅ and Si–H)"}, {"series": "decomposition of an adsorbed fragment, as the crystal changes (reaction: Ge₂H₅* → GeH₂* + GeH₃*; face: (001)-2×1; cover of the other sites: none; other atom's group: H; strain: that of growth on Si; at the two atoms of one dimer (Si–Ge₂H₅ and Si–H))", "what_changes": "the crystal", "here": "Si₀.₅Ge₀.₅"}], "method": {"slab": "The slab has 7 atomic layers, and was built, before its strain, at the weighted mean of the r²SCAN+rVV10 lattice constants of Si and Ge. Its atoms are in one fixed random arrangement, apart from the site's, and other arrangements would give other values. Its lowest two layers are held, as is the underside's ending of H. The top's reconstruction and cover were chosen, and weren't tested against others. For this record DFT relaxed all but the 64 held atoms of the slab's 152 (Ge₅₇Si₅₇H₃₈), in a periodic cell of 15.37 by 15.37 Å at 90° (2.36 nm²) that is 25 Å high.", "dft": "Plane-wave PAW DFT in our DFT code, with a cutoff of 510 eV (around which the plane waves fade out), the single k-point (0.25, 0.25), Gaussian smearing of 0.02 eV and a dipole correction. Structures were converged on r²SCAN+rVV10's own forces, to 0.03 eV/Å unless a doubt says otherwise, by our optimiser, in which a learned potential only chooses the next point. Each energy is then a single point with a search for lower electronic states, magnetic ones included. The values in HSE06-D3(BJ), rev-vdW-DF2 and RPBE are such single points on r²SCAN+rVV10's structures, and not those methods' own minima or saddles. RPBE has no dispersion term, so can put a state that dispersion binds, as it does a large adsorbed molecule, far too high.", "search": "Paths were searched with the potential PET-MAD (PET-MAD-S 1.6, learned from r²SCAN without spin), with D3(BJ) added. From 13 choices of reacting atoms it relaxed 98 poses with the bonds half made, tried to climb from 18 of them to saddles, and drove the bonds from 26 other starts, and found 3 paths, repeats included. The choices were of these sorts: the group's GeH₃ moves to a surface Ge atom that is two bonds from its site, and its Ge atom bonds to a surface Si atom that is bonded to its site; the group's GeH₃ moves to a surface Ge atom that is two bonds from its site, and its Ge atom bonds to a surface Si atom that is two bonds from its site; the group's GeH₃ moves to a surface Ge atom that is two bonds from its site, and its Ge atom bonds to a surface Si atom that is three or more bonds from its site; the group's GeH₃ moves to a surface Si atom that is two bonds from its site, and its Ge atom bonds to a surface Si atom that is bonded to its site; the group's GeH₃ moves to a surface Si atom that is two bonds from its site, and its Ge atom bonds to a surface Ge atom that is two bonds from its site; the group's GeH₃ moves to a surface Si atom that is two bonds from its site, and its Ge atom bonds to a surface Si atom that is three or more bonds from its site; the group's GeH₃ moves to a surface Si atom that is three or more bonds from its site, and its Ge atom bonds to a surface Si atom that is bonded to its site; the group's GeH₃ moves to a surface Si atom that is three or more bonds from its site, and its Ge atom bonds to a surface Ge atom that is two bonds from its site; and 2 more. 3 of the lowest paths were then tried in DFT. The record gives one that runs downhill from the gas if there is one, and otherwise the lowest, preferring those without side reactions. Each saddle has a negative curvature in DFT, and was followed down on both sides. A lower path, or another reaction altogether, may exist.", "zero_point_terms": "They are harmonic, from the vibrations of 16 atoms at and around the reacting bonds, with all the others held. Each is for r²SCAN+rVV10's own states, and needn't suit a method whose value is between others.", "warnings": "The optimiser's points go through the program's interface for dynamics, which can warn of a trajectory's energy whenever the search jumps to an unrelated structure. A real change of electronic state at a given structure shows against its single point, and is then listed as a doubt."}, "known_errors": ["This sort of step missed our check against measurements. Against a barrier that we estimated from the measured lifetime of SiH₃ on Si(001) and an assumed prefactor, with zero-point terms added and the lowest of our mechanisms, r²SCAN+rVV10 was 0.34 eV too low (36% of its size). On the same structures the error was 0.34 eV (37%) in HSE06-D3(BJ), 0.53 eV (56%) in rev-vdW-DF2, 0.40 eV (43%) in RPBE.", "In 94 random steps of this kind, a second search with two to four times the tries found a path more than 0.1 eV lower, or one with no barrier, in 6, where barriers averaged 1.0 eV. Six slower ones hadn't ended, and neither search can find a mechanism that wasn't among its routes.", "On our structures, mostly of non-metals, VASP's single points repeated 133 of r²SCAN+rVV10's barriers to 0.008 eV on average (1% of their mean size), and 159 reaction energies to 0.012 eV (1%). A finer k-mesh moved such values by under 0.01 eV on average (under 1%), and by 0.17 eV at most.", "Energies are electronic ones, extrapolated to no smearing, with no zero-point, thermal or entropy terms and no spin–orbit coupling. They hold for this slab and coverage, and the slab's size wasn't varied for this case."], "doubts": ["Some of these results are doubtful; see the notes after them."], "reacting_bonds": {"site_and_mechanism": "the group's GeH₃ moves to a surface Si atom that is three or more bonds from its site, and its Ge atom bonds to a surface Ge atom that is two bonds from its site", "bonds_to_form": ["Ge147–Si10", "Ge146–Ge7"], "bonds_to_break": ["Ge146–Ge147"]}, "outcome": "Two saddles were found on the path.", "values": [{"quantity": "barrier, with further reactions", "definition": "The energy of saddle 1 less that of the path's start. It's the path's largest rise from a minimum to a later saddle. It isn't that of the equation as written, since other bonds have changed too (in saddle 1, Ge147–H150 parted; in the path's start, Ge147–H150 parted).", "eV": {"r²SCAN+rVV10": 1.54, "HSE06-D3(BJ)": 1.59, "rev-vdW-DF2": 1.37, "RPBE": 1.44}, "agreement": "The slab's 3 methods with dispersion span 0.22 eV, or 14% of r²SCAN+rVV10's value.", "zero_point_term_to_add_eV": {"r²SCAN+rVV10": -0.07}}, {"quantity": "reverse barrier, with further reactions", "definition": "The energy of saddle 1 less that of intermediate 1. It's the largest such rise on the way back from the path's end. It isn't that of the equation as written, since other bonds have changed too (in saddle 1, Ge147–H150 parted; in intermediate 1, Ge147–H150 parted).", "eV": {"r²SCAN+rVV10": 0.5, "HSE06-D3(BJ)": 0.59, "rev-vdW-DF2": 0.53, "RPBE": 0.57}, "agreement": "The slab's 3 methods with dispersion span 0.09 eV, or 18% of r²SCAN+rVV10's value.", "zero_point_term_to_add_eV": {"r²SCAN+rVV10": -0.03}}, {"quantity": "reaction energy, with further reactions", "definition": "The energy of the path's end less that of the surface before the step. It's negative where the step releases energy. The product is the minimum in which this path ends, relaxed again from a start with unpaired spins, and may not be the lowest. It isn't that of the equation as written, since other bonds have changed too (in the path's end, Ge147–H151 formed, and Ge146–H151 and Ge147–H150 parted).", "eV": {"r²SCAN+rVV10": -0.07, "HSE06-D3(BJ)": 0.12, "rev-vdW-DF2": 0.39, "RPBE": 0.46}, "agreement": "The slab's 3 methods with dispersion disagree on the sign, and span 0.46 eV. RPBE, without dispersion, has the opposite sign to r²SCAN+rVV10.", "zero_point_term_to_add_eV": {"r²SCAN+rVV10": -0.02}}, {"quantity": "reaction energy to the lowest product found", "definition": "The same equation's energy, to the lowest product of a separate search over sites and conformers, which was built by rule and relaxed by DFT. No path to that product was calculated. This case's series take this value. Its route or site, before it relaxed: the group's Ge atom bridges to a Si atom of the next dimer along the row, and what it loses takes that dimer's other atom. In it Si15 is bonded to Si27, Si31, Ge16 and Ge146; Ge16 is bonded to Ge147, Ge28, Si15 and Ge32; Ge146 is bonded to H152, H151, Si15 and Si11; Ge147 is bonded to H150, H148, H149 and Ge16.", "eV": {"r²SCAN+rVV10": -0.68, "HSE06-D3(BJ)": -0.7, "rev-vdW-DF2": -0.54, "RPBE": -0.53}, "agreement": "The slab's 3 methods with dispersion agree on the sign, and span 0.16 eV, or 24% of r²SCAN+rVV10's value. RPBE, without dispersion, has the same sign as r²SCAN+rVV10."}], "notes": ["No rate is given, since the barrier or the vibrations that were calculated don't support one.", "HSE06-D3(BJ)'s values are less sure, since the program warned of the surface before the step, the path's start, saddle 1, intermediate 1, saddle 2 and the path's end (dispersion reference change)."], "states": {"about": "All of these are r²SCAN+rVV10's, unless a key names another method. An atom's number is its place in the cell, and a bonded neighbour is any atom within about 1.3 times the sum of the covalent radii, which at a saddle can be a mere contact. Energies count from the surface before the step, with any arriving gas far away. An imaginary wavenumber is from DFT's curvature along a direction that the optimiser's model gave, so its size is a lower limit. Stiff vibrations are the harmonic ones above 1300 cm⁻¹, of the atoms around the reacting bonds alone. Bader's charges are left out where their basins were doubtful, and on a slab with covalent bonds between like atoms, where their signs can mislead. Löwdin's are on another scale, and are too positive by the electrons that their orbitals miss, as their mean shows. Atoms' moments are Hirshfeld's. A slab's gap and edges are those of the whole thin slab at its k-points, surface states and underside included, so they aren't the material's own. Those points omit Γ, so they can overstate even the slab's gap, and serve only to compare states. The dipole is the whole cell's, and is positive where its positive end is on top.", "in_order": [{"state": "the surface before the step", "is": "a minimum", "energy_eV": 0.0, "lengths_Å": {"Ge147–Si10": 6.41, "Ge146–Ge7": 4.76, "Ge146–Ge147": 2.42}, "stiff_vibrations_per_cm": [1692, 2095, 2115, 2116, 2158], "bonded_neighbours_Å": {"Ge7": "Si8 2.43, Ge23 2.51, Ge19 2.51", "Si10": "Si26 2.33, Si9 2.34, Ge22 2.35", "Ge146": "H152 1.53, H151 1.53, Si11 2.38, Ge147 2.42", "Ge147": "H149 1.52, H148 1.53, H150 1.64, Ge146 2.42"}, "loewdin_charges_e": {"Ge7": -0.13, "Si10": 0.24, "Ge146": 0.17, "Ge147": 0.4, "mean of all atoms": 0.03}, "gap_eV": {"r²SCAN+rVV10": 0.78, "HSE06-D3(BJ)": 1.16}, "band_edges_from_the_vacuum_eV": {"r²SCAN+rVV10": {"highest_filled": -4.92, "lowest_empty": -4.14}, "HSE06-D3(BJ)": {"highest_filled": -5.06, "lowest_empty": -3.9}}, "dipole_e_Å": 0.21}, {"state": "the path's start", "is": "a minimum", "energy_eV": -1.21, "lengths_Å": {"Ge147–Si10": 2.4, "Ge146–Ge7": 4.52, "Ge146–Ge147": 2.47}, "stiff_vibrations_per_cm": [2081, 2087, 2095, 2103, 2147], "bonded_neighbours_Å": {"Ge7": "Si8 2.43, Ge19 2.50, Ge23 2.52", "Si10": "Si26 2.34, Si9 2.49, Ge22 2.38, Ge147 2.40", "Ge146": "H151 1.53, H152 1.53, Si11 2.40, Ge147 2.47", "Ge147": "H148 1.53, H149 1.53, Si10 2.40, Ge146 2.47"}, "loewdin_charges_e": {"Ge7": -0.11, "Si10": 0.09, "Ge146": 0.14, "Ge147": 0.15, "mean of all atoms": 0.03}, "gap_eV": {"r²SCAN+rVV10": 0.4, "HSE06-D3(BJ)": 0.73}, "dipole_e_Å": -0.15, "other_bonds_since_the_reactants": "Ge147–H150 parted"}, {"state": "saddle 1", "is": "a saddle", "energy_eV": 0.33, "lengths_Å": {"Ge147–Si10": 2.41, "Ge146–Ge7": 3.82, "Ge146–Ge147": 2.86}, "angles_deg": {"Ge146–Ge147–Si10": 127, "Ge147–Ge146–Ge7": 118}, "imaginary_wavenumber_per_cm": 566, "stiff_vibrations_per_cm": [1939, 2047, 2059, 2084, 2139], "bonded_neighbours_Å": {"Ge7": "Si8 2.43, Ge19 2.51, Ge23 2.52", "Si10": "Si26 2.34, Si9 2.50, Ge22 2.38, Ge147 2.41", "Ge146": "H152 1.54, H151 1.57, Si11 2.40, Ge147 2.86", "Ge147": "H149 1.54, H148 1.54, Si10 2.41, Ge146 2.86"}, "loewdin_charges_e": {"Ge7": -0.1, "Si10": 0.08, "Ge146": 0.0, "Ge147": 0.25, "mean of all atoms": 0.03}, "gap_eV": {"r²SCAN+rVV10": 0.43, "HSE06-D3(BJ)": 0.77}, "dipole_e_Å": -0.11, "other_bonds_since_the_reactants": "Ge147–H150 parted"}, {"state": "intermediate 1", "is": "a minimum", "energy_eV": -0.17, "lengths_Å": {"Ge147–Si10": 2.39, "Ge146–Ge7": 4.36, "Ge146–Ge147": 3.14}, "stiff_vibrations_per_cm": [1654, 1881, 2128, 2148, 2148], "bonded_neighbours_Å": {"Ge7": "Si8 2.42, Ge19 2.51, Ge23 2.52", "Si10": "Si26 2.35, Si9 2.46, Ge147 2.39, Ge22 2.39", "Ge146": "H152 1.59, H151 1.84, Si11 2.47", "Ge147": "H148 1.52, H149 1.53, H151 1.63, Si10 2.39"}, "loewdin_charges_e": {"Ge7": -0.11, "Si10": 0.08, "Ge146": 0.03, "Ge147": 0.35, "mean of all atoms": 0.03}, "gap_eV": {"r²SCAN+rVV10": 0.53, "HSE06-D3(BJ)": 0.88}, "dipole_e_Å": -0.11, "other_bonds_since_the_reactants": "Ge147–H151 formed, and Ge146–H151 and Ge147–H150 parted"}, {"state": "saddle 2", "is": "a saddle", "energy_eV": 0.15, "lengths_Å": {"Ge147–Si10": 2.38, "Ge146–Ge7": 2.95, "Ge146–Ge147": 3.28}, "angles_deg": {"Ge146–Ge147–Si10": 98, "Ge147–Ge146–Ge7": 152}, "imaginary_wavenumber_per_cm": 32, "stiff_vibrations_per_cm": [1823, 1885, 2102, 2125, 2139], "bonded_neighbours_Å": {"Ge7": "Si8 2.42, Ge19 2.50, Ge23 2.52, Ge146 2.95", "Si10": "Si26 2.35, Si9 2.46, Ge147 2.38, Ge22 2.40", "Ge146": "H152 1.58, Si11 2.50, Ge7 2.95", "Ge147": "H149 1.53, H148 1.53, H151 1.58, Si10 2.38"}, "loewdin_charges_e": {"Ge7": -0.1, "Si10": 0.08, "Ge146": 0.06, "Ge147": 0.28, "mean of all atoms": 0.03}, "gap_eV": {"r²SCAN+rVV10": 0.44, "HSE06-D3(BJ)": 0.77}, "dipole_e_Å": -0.14, "other_bonds_since_the_reactants": "Ge147–H151 formed, and Ge146–H151 and Ge147–H150 parted"}, {"state": "the path's end", "is": "a minimum", "energy_eV": -0.07, "lengths_Å": {"Ge147–Si10": 2.38, "Ge146–Ge7": 2.63, "Ge146–Ge147": 4.29}, "stiff_vibrations_per_cm": [1849, 2113, 2130, 2131, 2136], "bonded_neighbours_Å": {"Ge7": "Si8 2.41, Ge19 2.45, Ge23 2.47, Ge146 2.63", "Si10": "Si26 2.35, Si9 2.39, Ge147 2.38, Ge22 2.40", "Ge146": "H152 1.59, Si11 2.54, Ge7 2.63", "Ge147": "H148 1.53, H149 1.53, H151 1.53, Si10 2.38"}, "loewdin_charges_e": {"Ge7": 0.01, "Si10": 0.07, "Ge146": 0.03, "Ge147": 0.25, "mean of all atoms": 0.03}, "moments_muB": {"cell": 0.0, "Si9": 0.58, "Si8": 0.56, "Ge16": -0.55, "Ge146": -0.18}, "gap_eV": {"r²SCAN+rVV10": 0.43, "HSE06-D3(BJ)": 0.7}, "dipole_e_Å": -0.09, "other_bonds_since_the_reactants": "Ge147–H151 formed, and Ge146–H151 and Ge147–H150 parted"}]}, "structures": {"about": "Positions in Å of the reacting groups and the atoms that hold them, with the vacuum along +z. The slab is periodic in its plane, so two bonded atoms may be printed a cell apart. The minima and saddles are r²SCAN+rVV10's.", "the path's start": "Ge7 8.25 3.88 15.78; Si8 10.51 3.85 14.89; Si9 0.68 7.75 15.66; Si10 3.15 7.75 15.30; Si11 8.23 7.75 15.31; Ge19 7.72 2.06 14.14; Ge22 3.71 5.74 14.16; Ge23 7.78 5.72 14.14; Si26 3.65 9.66 14.05; Ge146 6.93 7.92 17.31; Ge147 4.47 7.74 17.30; H148 4.06 8.87 18.26; H149 4.21 6.42 18.04; H151 7.42 6.84 18.29; H152 7.27 9.27 17.96", "saddle 1": "Ge7 8.26 3.88 15.78; Si8 10.51 3.84 14.88; Si9 0.69 7.76 15.67; Si10 3.16 7.76 15.28; Si11 8.24 7.74 15.33; Ge19 7.73 2.06 14.14; Ge22 3.73 5.74 14.16; Ge23 7.80 5.72 14.12; Si26 3.64 9.67 14.02; Ge146 7.30 7.18 17.47; Ge147 4.62 8.12 17.16; H148 4.87 9.63 17.30; H149 4.12 7.62 18.52; H151 5.93 6.43 17.30; H152 6.98 8.37 18.40", "saddle 2": "Ge7 8.27 4.01 15.69; Si8 10.54 3.86 14.88; Si9 0.59 7.75 15.63; Si10 3.03 7.77 15.32; Si11 8.28 7.65 15.38; Ge19 7.69 2.08 14.20; Ge22 3.74 5.76 14.22; Ge23 7.88 5.78 13.94; Si26 3.63 9.67 14.07; Ge146 6.79 6.29 16.84; Ge147 4.03 7.94 17.47; H148 3.61 9.18 18.27; H149 3.80 6.70 18.34; H151 5.59 8.06 17.34; H152 7.59 6.39 18.20", "the path's end": "Ge7 8.50 3.95 15.38; Si8 10.90 3.81 15.27; Si9 0.79 7.73 15.21; Si10 3.18 7.77 15.30; Si11 8.44 7.68 15.31; Ge19 7.73 1.97 14.17; Ge22 3.75 5.72 14.20; Ge23 7.90 5.84 13.90; Si26 3.67 9.69 14.04; Ge146 7.67 5.90 16.94; Ge147 3.96 7.96 17.53; H148 3.06 8.89 18.34; H149 3.99 6.59 18.21; H151 5.38 8.53 17.53; H152 9.19 5.88 17.43"}, "notes_on_the_results": {"doubts": ["A further relaxation, which began with an unpaired electron on each lone dangling bond, lowered the path's end by 0.18 eV in r²SCAN+rVV10, and the values use that form. The way to it wasn't calculated, and any other state with two such bonds may be too high by about as much.", "As relaxed, the path's start differs from the surface as it was built and described: it has gained 1 Si–Ge bond and 1 Si–H bond and has lost 1 Ge–H bond.", "In at least one state a bare dimer is flat, with opposed spins, where the clean face's are buckled. ", "The program warned of the lowest product in HSE06-D3(BJ) (dispersion reference change).", "By the path's start, Ge147–H150 parted too. The equation doesn't show that, and the energies include it.", "By intermediate 1, Ge146–H151 parted too. The equation doesn't show that, and the energies include it.", "By saddle 2, Ge147–H151 formed too. The equation doesn't show that, and the energies include it.", "The barrier counts from the path's start, in which a bond has already changed, and which lies 1.21 eV below the surface from which the reaction energy counts.", "The program warned of the electronic state or energy of the path's end (changed order)."]}, "run_times": ["relaxations with the learned potential PET-MAD and D3(BJ) (152 atoms): 56 s on 8 vCPUs (AMD EPYC).", "r²SCAN+rVV10 relaxation in our DFT code, with the learned potential PET-MAD choosing the steps, 18 runs (152 to 155 atoms): 66 to 743 s each on 16 vCPUs (AMD EPYC, Intel Xeon).", "r²SCAN+rVV10 single point in our DFT code, with a search for lower electronic states, 22 runs (152 atoms): 133 to 547 s each on 16 vCPUs (AMD EPYC, Intel Xeon, Intel Xeon 6975P-C).", "search for the step's paths with the learned potential PET-MAD and D3(BJ) (152 atoms): 8,146 s on 16 vCPUs (AMD EPYC).", "r²SCAN+rVV10 search for saddles and their ends in our DFT code, with the learned potential PET-MAD choosing the steps (152 atoms): 3,364 s on 16 vCPUs (AMD EPYC).", "rev-vdW-DF2 single point in our DFT code, with a search for lower electronic states, 3 runs (152 atoms): 175 to 214 s each on 16 vCPUs (Intel Xeon, Intel Xeon 6975P-C).", "RPBE single point in our DFT code, with a search for lower electronic states, 3 runs (152 atoms): 81 to 92 s each on 16 vCPUs (AMD EPYC).", "HSE06-D3(BJ) single point in our DFT code, with a search for lower electronic states, 3 runs (152 atoms): 32 to 36 s each on one H100.", "rev-vdW-DF2 single points on 4 structures in our DFT code, with a search for lower electronic states (152 atoms): 629 s on 16 vCPUs (AMD EPYC).", "RPBE single points on 4 structures in our DFT code, with a search for lower electronic states (152 atoms): 435 s on 16 vCPUs (AMD EPYC).", "HSE06-D3(BJ) single points on 4 structures in our DFT code, with a search for lower electronic states (152 atoms): 119 s on one H100.", "r²SCAN+rVV10 force constants by finite differences in our DFT code, 6 runs (152 atoms): 1,367 to 4,990 s each on 16 vCPUs (AMD EPYC, Intel Xeon).", "search for the lowest product with the learned potential PET-MAD and D3(BJ) (152 atoms): 687 s on 16 vCPUs (AMD EPYC)."]}